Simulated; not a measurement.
{"formula": "BaZnGeSe4", "space_group": "Ama2", "property": "relaxed structure and formation energy", "method": {"name": "r²SCAN+rVV10", "program": "dft", "known_error": "On compounds with a large volume per atom in our tests, it missed measured formation enthalpies by 0.06 eV per atom and volumes by 1.7% on average. Its competing phases and elements may have used any of our builds. Put on one zero, their energies agreed within 0.13 meV per atom in nine of ten, but about one magnetic run in fifty ended in another state."}, "notes": ["A learned potential took the relaxation's first steps, and DFT finished it. No distortion of lower symmetry was looked for, except any that an order of spins or orbitals brings, so the crystal may be unstable against one.", "The hull is built from a list of measured and predicted phases of these elements, in the same method. Most of those were relaxed by a learned potential and then loosely by DFT, which in a few left the potential's cell as it was.", "A label such as Se1 counts that element's sites, in the structure's order.", "The formation energy is relative to bcc Ba, hcp Zn, diamond Ge and trigonal Se.", "Our list of phases has no other structure of this formula, so none was compared.", "The gap in r²SCAN+rVV10 is typically 20 to 30% too narrow, by our tests."], "values": {"formation_energy_eV_per_atom": -1.113, "energy_above_hull_meV_per_atom": 0, "cohesive_energy_eV_per_atom": 3.8, "band_gap_eV": 1.82, "gap_is_direct": false, "least_direct_gap_eV": 1.93, "density_g_per_cm3": 4.92, "volume_Å3_per_atom": 28.53, "magnetic_order": "none", "dimensions_of_bonding": 3, "is_polar": true, "nearest_neighbours_Å": {"Ge–Se": 2.35, "Zn–Se": 2.45, "Ba–Se": 3.35}, "neighbours": {"Ba": "8 Se (2 at 3.35, 4 at 3.36 and 2 at 3.38 Å)", "Zn": "4 Se (1 at 2.45, 2 at 2.47 and 1 at 2.51 Å) [ZnSe₄ tetrahedron, angles 96 to 120°]", "Ge": "4 Se (1 at 2.35, 2 at 2.37 and 1 at 2.38 Å) [GeSe₄ tetrahedron, angles 102 to 115°]", "Se1": "1 Ge at 2.38 Å, 1 Zn at 2.45 Å (Ge–Se–Zn 81°) and 2 Ba at 3.35 Å", "Se2": "1 Ge at 2.35 Å, 1 Zn at 2.51 Å (Ge–Se–Zn 81°) and 2 Ba at 3.36 Å", "Se3": "1 Ge at 2.37 Å, 1 Zn at 2.47 Å (Ge–Se–Zn 80°) and 2 Ba at 3.36 and 3.38 Å"}, "shortest_distances_of_other_pairs_Å": {"Zn–Ge": 3.13}, "lowest_mixture_of_other_formulas": [{"formula": "BaGeSe3", "space_group": "P2_1/c", "share_of_atoms": 0.714, "formation_energy_eV_per_atom": -1.222, "structure_is_by_analogy": true}, {"formula": "ZnSe", "space_group": "F-43m", "share_of_atoms": 0.286, "formation_energy_eV_per_atom": -0.828, "structure_is_from": "the Materials Project"}], "energy_above_that_mixture_meV_per_atom": -3}, "measured": ["Measured: band gap 2.46 eV (powder).", "Measured: density 4.897 g/cm³ (orthorhombic, from X-ray cell)."], "structure": {"cell": {"a": 11.321, "b": 11.262, "c": 6.266}, "sites": [["Ba", "4a", 0, 0, 0], ["Zn", "4b", 0.25, 0.2455, 0.4927], ["Ge", "4b", 0.25, 0.2602, 0.9944], ["Se", "4b", 0.25, 0.0908, 0.7664], ["Se", "4b", 0.25, 0.4178, 0.7475], ["Se", "8c", 0.0867, 0.2548, 0.2306]], "relaxed_in": "r²SCAN+rVV10", "before_relaxation": {"source": "a calculated one from the Open Quantum Materials Database", "space_group": "Ama2", "cell": {"a": 11.513, "b": 11.436, "c": 6.354}, "sites": [["Ba", "4a", 0, 0, 0], ["Zn", "4b", 0.25, 0.2441, 0.4909], ["Ge", "4b", 0.25, 0.261, 0.9931], ["Se", "4b", 0.25, 0.0913, 0.7687], ["Se", "4b", 0.25, 0.4168, 0.7426], ["Se", "8c", 0.0875, 0.255, 0.2294]]}}, "notes_on_the_results": {"notes": ["Through its 8 Se, Ba shares edges with 2 Ba, 2 Zn and 2 Ge, and corners with 4 Ba, 4 Zn and 4 Ge. Through its 4 Se, Zn shares edges with 2 Ba and 2 Ge, and corners with 4 Ba. Through its 4 Se, Ge shares edges with 2 Ba and 2 Zn, and corners with 4 Ba.", "The relaxed crystal is itself among the listed phases, one from OQMD.", "No moments survive from a start with parallel spins.", "The band gap is indirect, from Γ to the zone-boundary point k = (0, 1, 0). The least direct gap lies at the zone-boundary point k = (0, 1, 0). Here k is in the reciprocal axes of the conventional cell."]}, "run_times": {"relaxation_and_ground_state": ["The learned potential PET-MAD, first guess at the structure, which DFT may not use (14 atoms): 15 s on 4 vCPUs (Intel Xeon).", "r²SCAN+rVV10 single point, 2 runs (14 atoms): 24 s (24 k-points, spin-polarised) and 2.8 min (108 k-points) on 4 vCPUs.", "r²SCAN+rVV10 relaxation (14 atoms, 24 k-points, 5 steps): 20 s on 4 vCPUs (AMD EPYC 9R45).", "r²SCAN+rVV10 single point with band energies, 3 runs (14 atoms, 24 k-points): from 19 s (bands at 14 k-points) to 86 s (bands at 50 k-points) on 4 vCPUs (Intel Xeon), summing to 2.2 min.", "Together these used 24 vCPU-minutes."]}}